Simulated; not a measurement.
{"formula": "Mg7Bi5", "space_group": "C2/m", "property": "plasma frequency and Fermi velocity", "method": {"name": "r²SCAN+rVV10", "program": "The DFT code and BoltzTraP2 26.3.1", "known_error": "In our tests on 28 metals, its plasma frequencies missed the measured ones by 13% in the median and were mostly too high, most of all in the magnets Fe and FeSn, at 1.7 and 2.6 times the measured."}, "notes": ["BoltzTraP2 interpolated the bands from 482 irreducible k-points. The sums over the Fermi surface are at 300 K, without spin–orbit coupling. The plasma frequency is Drude's, unscreened. All electrons are taken to have one mean free path λ, which isn't calculated. Correlations that make electrons heavier are left out."], "caution": "Some of these results are doubtful; see the notes after them.", "structure": {"cell": {"a": 14.618, "b": 4.071, "c": 11.88, "beta": 107.1}, "sites": [["Mg", "2a", 0, 0, 0], ["Mg", "4i", 0.1588, 0, 0.5385], ["Mg", "4i", 0.2457, 0, 0.8544], ["Mg", "4i", 0.4503, 0, 0.7156], ["Bi", "2d", 0, 0.5, 0.5], ["Bi", "4i", 0.2002, 0, 0.3054], ["Bi", "4i", 0.3855, 0, 0.0845]], "relaxed_in": "r²SCAN+rVV10", "starting_structure": "a calculated one from the Alexandria database"}, "values": {"plasma_frequency_eV": 3.28, "rms_fermi_velocity_1e5_m_per_s": 9.44, "resistivity_times_mean_free_path_1e-16_ohm_m2": 45.7, "lowest_plasma_frequency_eV": 0.75, "highest_plasma_frequency_eV": 5.57, "resistivity_times_mean_free_path_along_best_axis_1e-16_ohm_m2": 16.2, "resistivity_times_mean_free_path_along_worst_axis_1e-16_ohm_m2": 612}, "ground_state": {"method": "r²SCAN+rVV10", "program": "dft", "energy_above_hull_meV_per_atom": 85, "magnetic_order": "none"}, "notes_on_the_results": {"notes": ["The plasma frequency is 5.57 eV along b, 0.85 at 18° from a and 0.75 at 18° from the normal to the ab plane, with a root mean square of 3.28. On their own k-mesh, these sums have 0.13 states per eV and atom at the Fermi level.", "The resistivity times λ is 16.2 × 10⁻¹⁶ Ω m² along b, 430 at 3° from c and 612 at 3° from the normal to the bc plane, with a harmonic mean of 45.7.", "Its free electrons move almost only along one direction. Such a metal often opens a gap by a Peierls distortion, which needs a larger cell or less symmetry than the relaxation allows.", "The remaining notes are on the crystal's structure and ground state.", "Spin–orbit coupling takes the ground state's density of states at the Fermi level from 0.13 to 0.18 per eV per atom."]}, "run_times": {"this_property": ["r²SCAN+rVV10 single point with band energies, 5 runs (12 atoms, 144 k-points): from 12 s (bands at 64 k-points) to 27 s (bands at 320 k-points) on 16 vCPUs (AMD EPYC), summing to 1.7 min.", "BoltzTraP2, band interpolation and Boltzmann transport, 3 runs (12 atoms, 7 bands): from 2 s (64 irreducible k-points) to 4 s (482 irreducible k-points) on 4 vCPUs (AMD EPYC), summing to 9 s.", "Together these used 28 vCPU-minutes."]}}